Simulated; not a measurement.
{"formula": "V2O3F", "space_group": "Amm2", "property": "relaxed structure and formation energy", "method": {"name": "r²SCAN+U (U = 1 eV on V)", "program": "dft", "known_error": "On oxides and halides with a U in our tests, it missed measured formation enthalpies by 0.03 eV per atom and volumes by 1% on average. Its competing phases and elements may have used any of our builds. Put on one zero, their energies agreed within 0.13 meV per atom in nine of ten, but about one magnetic run in fifty ended in another state."}, "notes": ["A learned potential took the relaxation's first steps, and DFT finished it. No distortion of lower symmetry was looked for, except any that an order of spins or orbitals brings, so the crystal may be unstable against one.", "The hull is built from a list of measured and predicted phases of these elements, in the same method. Most of those were relaxed by a learned potential and then loosely by DFT, which in a few left the potential's cell as it was.", "The energies of the metals with a U, and of O₂, F₂ and Cl₂, each have a shift that is fitted to measured formation enthalpies.", "In our tests on fluorides of Cr and Co, the method favoured the metal's higher valence by about 0.2 eV per metal atom, which bears on the energy above the hull.", "A label such as V1 counts that element's sites, in the structure's order.", "The formation energy is relative to V's fitted energy, O₂'s fitted energy and F₂'s fitted energy.", "In our tests on oxides, the gap in r²SCAN with a U missed measured ones by 0.5 eV on average, and was about as often too wide as too narrow.", "r²SCAN+U can choose the wrong magnetic order, or give one to a crystal that really has none."], "caution": "Some of these results are doubtful; see the notes after them.", "structure": {"cell": {"a": 14.87, "b": 6.286, "c": 6.759}, "sites": [["V", "2a", 0, 0, 0], ["V", "2b", 0.5, 0, 0.4555], ["V", "4c", 0.1004, 0, 0.4505], ["V", "4c", 0.1997, 0, 0.9047], ["V", "4c", 0.3004, 0, 0.4555], ["V", "4c", 0.3999, 0, 0.9079], ["O", "2a", 0, 0, 0.2557], ["O", "4c", 0.2008, 0, 0.647], ["O", "4c", 0.4002, 0, 0.648], ["O", "4e", 0.5, 0.194, 0.9498], ["O", "8f", 0.0998, 0.1937, 0.9515], ["O", "8f", 0.2996, 0.194, 0.9492], ["F", "2a", 0, 0, 0.6481], ["F", "4c", 0.1994, 0, 0.252], ["F", "4c", 0.3999, 0, 0.2508]], "relaxed_in": "r²SCAN+U (U = 1 eV on V)", "before_relaxation": {"source": "a calculated one from the Materials Project", "space_group": "Amm2", "cell": {"a": 14.796, "b": 6.303, "c": 6.679}, "sites": [["V", "2a", 0, 0, 0], ["V", "2b", 0.5, 0, 0.4752], ["V", "4c", 0.1012, 0, 0.458], ["V", "4c", 0.2015, 0, 0.9219], ["V", "4c", 0.3019, 0, 0.4727], ["V", "4c", 0.4006, 0, 0.9356], ["O", "2a", 0, 0, 0.2627], ["O", "4c", 0.2014, 0, 0.6518], ["O", "4c", 0.4005, 0, 0.6526], ["O", "4e", 0.5, 0.2026, 0.9496], ["O", "8f", 0.1, 0.1972, 0.9568], ["O", "8f", 0.3005, 0.201, 0.9519], ["F", "2a", 0, 0, 0.6576], ["F", "4c", 0.2003, 0, 0.2554], ["F", "4c", 0.4007, 0, 0.2535]]}}, "values": {"formation_energy_eV_per_atom": -2.666, "energy_above_hull_meV_per_atom": 3, "band_gap_eV": 0.59, "gap_is_direct": false, "least_direct_gap_eV": 0.74, "density_g_per_cm3": 4.44, "volume_Å3_per_atom": 10.53, "magnetic_order": "ferromagnetic", "kind_of_order_is_decided_in_this_method": true, "net_moment_μB_per_formula_unit": 3.0, "dimensions_of_bonding": 3, "is_polar": true, "nearest_neighbours_Å": {"V–O": 1.73, "V–F": 1.99}, "neighbours": {"V1": "5 O (1 at 1.73 and 4 at 1.95 Å) and 1 F at 2.38 Å [VO₅F octahedron, uneven bonds, angles 77 to 100°]", "V2, V3 and V5": "4 O at 1.92 to 2.00 Å and 2 F at 1.99 to 2.04 Å [VO₄F₂ octahedron, angles 83 to 98°]", "V4 and V6": "5 O at 1.74 to 1.95 Å and 1 F at 2.32 to 2.35 Å [VO₅F octahedron, uneven bonds, angles 77 to 100°]", "O1, O2 and O3": "3 V (1 at 1.73 to 1.76 and 2 at 1.97 to 2.00 Å)", "O4, O5 and O6": "3 V at 1.92 to 1.95 Å", "F1, F2 and F3": "3 V (2 at 1.99 to 2.04 and 1 at 2.32 to 2.38 Å, the nearest two 94 to 96° apart)"}, "shortest_distances_of_other_pairs_Å": {"V–V": 2.97}, "lowest_mixture_of_other_formulas": [{"formula": "V3O5F", "space_group": "Pmn2_1", "share_of_atoms": 0.75, "formation_energy_eV_per_atom": -2.609, "structure_is_from": "the Materials Project"}, {"formula": "VOF", "space_group": "Pmn2_1", "share_of_atoms": 0.25, "formation_energy_eV_per_atom": -2.847, "structure_is_from": "our own calculations"}], "energy_above_that_mixture_meV_per_atom": 3}, "measured": ["Measured on V2O3F (rutile, P42/mnm): density 4.57 g/cm³ (X-ray density, X-ray cell)."], "notes_on_the_results": {"notes": ["Through their 5 O and 1 F, V1, V4 and V6 each share edges with 2 V, and corners with 8 V (V–O/F–V 128 to 133°). Through their 4 O and 2 F, V2, V3 and V5 each share edges with 2 V, and corners with 8 V (V–O/F–V 128 to 133°).", "Another structure of this formula, one from the Materials Project in space group Imma, lies 5 meV per atom below the crystal, which counts as a tie, and has nearly the same volume.", "Occupations of the d shells' natural orbitals, out of 1 for each spin, with U = 1 eV on V: V1, majority 0.97, 0.34, 0.33, 0.30, 0.29 and minority 0.27, 0.26, 0.17, 0.16, 0.08; V2, majority 0.98, 0.91, 0.29, 0.20, 0.18 and minority 0.23, 0.18, 0.11, 0.08, 0.05; V3, majority 0.98, 0.91, 0.29, 0.19, 0.17 and minority 0.24, 0.17, 0.11, 0.08, 0.05; V4, majority 0.96, 0.34, 0.33, 0.30 × 2 and minority 0.27, 0.26, 0.17, 0.16, 0.08. Other sites are left out.", "The electrons with a U may settle in several states, and this is the lowest that a search found in this cell.", "The band gap is indirect, from the zone-boundary point k = (0.5, 0, 1) to a point near k = (0, 0.54, 0). Both edges of the gap belong to the majority spin. The least direct gap within one spin lies at the zone-boundary point k = (0.5, 0.5, 0.5). Here k is in the reciprocal axes of the conventional cell."]}, "run_times": {"relaxation_and_ground_state": ["The learned potential PET-OMat, first guess at the structure, which DFT may not use (30 atoms): 10 s on 4 vCPUs (Intel Xeon).", "r²SCAN+U single point, 23 runs (30 atoms): from 12 s (16 k-points, spin-polarised, light settings) to 59 s (36 k-points, spin-polarised, light settings) on 4 vCPUs, summing to 15 min.", "r²SCAN+U single point, 34 runs (spin-polarised): from 13 s (30 atoms, 36 k-points, light settings) to 99 s (120 atoms, 12 k-points, light settings) on 16 vCPUs, summing to 18 min.", "r²SCAN+U search for the lowest filling of the orbitals, 2 runs (30 atoms, 15 k-points, spin-polarised, light settings): 34 s to 2.9 min each on 4 vCPUs (AMD EPYC).", "r²SCAN+U relaxation, 5 runs (spin-polarised): from 45 s (30 atoms, 64 k-points, 7 steps) to 2.1 min (60 atoms, 30 k-points, 6 steps) on 16 vCPUs, summing to 6.0 min.", "r²SCAN+U single point with band energies, 2 runs (30 atoms, 128 k-points, spin-polarised): 46 s (bands at 94 k-points) and 49 s (bands at 73 k-points) on 16 vCPUs (AMD EPYC).", "Together these used 8.0 vCPU-hours."]}}